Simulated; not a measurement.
{"series": "Sharp joins with MoSi2(110)", "what_changes": "the other conductor, and with it the match of the lattices", "about": "These values are gathered from the members' own records, and the series may have further members that aren't given here. A pair of members is compared in the methods that have both. The methods disagree on it if two put it in opposite orders, each by more than any stated margin, and it's otherwise too close to tell if one is within that margin. Signs are counted likewise. A percentage is null where the mean size is within the margin. Agreement between methods doesn't show that they're right.", "quantities": [{"quantity": "the specific resistance at 300 K, in fΩ m²"}, {"quantity": "the work of adhesion (the least, where several interfaces were parted), in J/m²", "methods_and_checks": ["Plane-wave DFT, at 0 K, with the other methods as single points. Works of adhesion missed our lab check, on 12 similar pairs, nearly all with Cu. Clean cells at 0 K differed from the measurements, most of which were made hot, by 99% of their size on average (10 too high)."], "members": [{"member": "Cu(111)", "note": "3:1 cells of Cu:MoSi2, with their closest rows 0° apart and strains of up to 1.7%.", "r²SCAN": 2.84, "PBEsol": 3.14, "RPBE": 2.22}, {"member": "Al(111)", "note": "7:3 cells of Al:MoSi2, with their closest rows 19° apart and strains of up to 2.5%.", "r²SCAN": 2.29, "PBEsol": 2.55, "RPBE": 1.99}, {"member": "Al3Sc(111)", "note": "4:7 cells of Al3Sc:MoSi2, with their closest rows 10° apart and strains of up to 1.8%.", "r²SCAN": 2.4, "PBEsol": 2.65, "RPBE": 2.05}, {"member": "C54 TiSi2(001)", "note": "1:1 cells of MoSi2:TiSi2, with their closest rows 0° apart and strains of up to 2.8%.", "r²SCAN": 4.14, "PBEsol": 4.44, "RPBE": 3.64}, {"member": "Co(0001)"}, {"member": "CoAl(110)"}, {"member": "Ir(111)", "note": "3:1 cells of Ir:MoSi2, with their closest rows 0° apart and strains of up to 2.2%.", "r²SCAN": 4.61, "PBEsol": 4.87, "RPBE": 3.93}, {"member": "IrAl(110)", "note": "8:11 cells of MoSi2:IrAl, with their closest rows 13° apart and strains of up to 2.0%.", "r²SCAN": 2.9, "PBEsol": 3.18, "RPBE": 2.44}, {"member": "Mo(110)", "note": "10:4 cells of Mo:MoSi2, with their closest rows 4° apart and strains of up to 0.7%.", "r²SCAN": 4.27, "PBEsol": 4.57, "RPBE": 3.72}, {"member": "N-terminated TiN(111)", "note": "7:3 cells of TiN:MoSi2, with their closest rows of metal or Si atoms 19° apart and strains of up to 0.6%.", "r²SCAN": 2.42, "PBEsol": 3.15, "RPBE": 1.83}, {"member": "N-terminated rock-salt TaN(111)", "note": "7:3 cells of TaN:MoSi2, with their closest rows of metal or Si atoms 19° apart and strains of up to 2.6%. At the TaN's face with the upper MoSi2, 5 of the outer plane's 7 Ta atoms in a repeat lie 1.8 to 2.2 Å out from their sites, beyond the outer N plane's mean height. So that face is N-terminated only as it was cut. Beneath that N plane, one level of the TaN is crossed by only 6 Ta–N bonds under 2.6 Å, for the crystal's 21. In single points by PBEsol, a form with whole crystals is lower. Its work is counted to the lower of two forms of the bare TaN, rebuilt or as cut, and so needn't be that of a quick cleavage. No cut within the TaN was tried, though one through its thinned Ta plane may well be weaker.", "r²SCAN": 1.58, "PBEsol": 1.21, "RPBE": 1.33}, {"member": "NiAl(110)", "note": "8:5 cells of NiAl:MoSi2, with their closest rows 24° apart and strains of up to 1.7%.", "r²SCAN": 3.01, "PBEsol": 3.23, "RPBE": 2.51}, {"member": "NiSi(010)", "note": "5:8 cells of NiSi:MoSi2, with their closest rows 2° apart and strains of up to 2.4%.", "r²SCAN": 3.14, "PBEsol": 3.42, "RPBE": 2.62}, {"member": "Rh(111)", "note": "3:1 cells of Rh:MoSi2, with their closest rows 0° apart and strains of up to 1.6%.", "r²SCAN": 4.64, "PBEsol": 4.94, "RPBE": 3.94}, {"member": "RhAl(110)", "note": "8:11 cells of MoSi2:RhAl, with their closest rows 13° apart and strains of up to 2.2%.", "r²SCAN": 2.79, "PBEsol": 3.06, "RPBE": 2.33}, {"member": "Ru(0001)", "note": "3:1 cells of Ru:MoSi2, with their closest rows 0° apart and strains of up to 1.9%.", "r²SCAN": 4.73, "PBEsol": 5.03, "RPBE": 4.07}, {"member": "RuAl(110)", "note": "11:8 cells of RuAl:MoSi2, with their closest rows 13° apart and strains of up to 2.1%.", "r²SCAN": 3.69, "PBEsol": 3.93, "RPBE": 3.13}, {"member": "Si-terminated CoSi2(111)", "note": "4:3 cells of CoSi2:MoSi2, with their closest rows 0° apart and strains of up to 2.2%.", "r²SCAN": 2.4, "PBEsol": 2.7, "RPBE": 1.99}, {"member": "Si-terminated NiSi2(111)", "note": "3:4 cells of MoSi2:NiSi2, with their closest rows 0° apart and strains of up to 1.5%.", "r²SCAN": 2.1, "PBEsol": 2.39, "RPBE": 1.76}, {"member": "Ta(110)", "note": "7:3 cells of Ta:MoSi2, with their closest rows 6° apart and strains of up to 1.6%.", "r²SCAN": 4.42, "PBEsol": 4.57, "RPBE": 3.84}, {"member": "Ta-terminated rock-salt TaN(111)", "note": "7:3 cells of TaN:MoSi2, with their closest rows of metal or Si atoms 19° apart and strains of up to 2.6%. These values are for the TaN's ideal Ta face. The lowest form that we found with N moved out from beneath such a face (1 N, where each plane has 7 sites) is 0.02 J/m² higher in r²SCAN (0.5% of that interface's work).", "r²SCAN": 4.76, "PBEsol": 4.98, "RPBE": 4.17}, {"member": "Ti(0001)", "note": "7:3 cells of Ti:MoSi2, with their closest rows 19° apart and strains of up to 0.5%.", "r²SCAN": 3.99, "PBEsol": 4.31, "RPBE": 3.56}, {"member": "Ti-terminated TiN(111)", "note": "7:3 cells of TiN:MoSi2, with their closest rows of metal or Si atoms 19° apart and strains of up to 0.6%.", "r²SCAN": 4.35, "PBEsol": 4.57, "RPBE": 3.82}, {"member": "TiN(001)", "note": "12:6 cells of TiN:MoSi2, with their closest rows of metal or Si atoms 3° apart and strains of up to 2.0%.", "r²SCAN": 1.22, "PBEsol": 1.39, "RPBE": 0.77}, {"member": "W(110)", "note": "10:4 cells of W:MoSi2, with their closest rows 4° apart and strains of up to 0.6%.", "r²SCAN": 4.51, "PBEsol": 4.78, "RPBE": 3.95}, {"member": "WSi2(110)", "note": "1:1 cells of MoSi2:WSi2, with their closest rows 0° apart and strains of up to 0.2%.", "r²SCAN": 4.7, "PBEsol": 4.97, "RPBE": 4.12}]}]}